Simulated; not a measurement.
{"formula": "NbO2", "space_group": "P2_1/c", "property": "large polarons", "method": {"name": "r²SCAN, by Fröhlich's model and Feynman's solution of it, from the band masses, the Born charges and the vibrations at Γ", "program": "dft", "known_error": "In our tests on six simple semiconductors and halides, the electrons' coupling lay within 20% of the value that follows from measurements in five (listed by Devreese, arXiv:cond-mat/0004497) and was half of it in CuCl (whose measured phonon we took from memory), and holes, edges of d or f bands and compounds of Pb, Bi or Po weren't tested."}, "notes": ["Masses are in electron masses, at the polar phonons' energy from each band edge, and α is the Fröhlich coupling. The model leaves out short-range forces, which can trap a carrier whatever its α.", "Here k is in the reciprocal vectors of the cell that is given."], "caution": "Some of these results are doubtful; see the notes after them.", "structure": {"cell": {"a": 5.692, "b": 4.845, "c": 5.7, "beta": 116.53}, "sites": [["Nb", "4e", 0.2309, 0.0227, 0.2156], ["O", "4e", 0.1242, 0.7281, 0.404], ["O", "4e", 0.4045, 0.1997, 0.6083]], "relaxed_in": "r²SCAN", "starting_structure": "a calculated one from the Open Quantum Materials Database"}, "values": {"electron_frohlich_coupling": null, "electron_polaron_binding_meV": null, "electron_polaron_mass_m_e": null, "hole_frohlich_coupling": 1.4, "hole_polaron_binding_meV": 90, "hole_polaron_mass_m_e": 3.2, "mean_longitudinal_polar_phonon_meV": 62}, "ground_state": {"method": "r²SCAN", "program": "dft", "energy_above_hull_meV_per_atom": 0, "magnetic_order": "none"}, "notes_on_the_results": {"notes": ["ε∞ is 10.68 and ε₀ is 28.4, and 1/ε∞ − 1/ε₀, as a mean over directions, is 0.0581. The longitudinal polar modes that screen most lie between 37 and 91 meV.", "Electrons, at the zone-boundary point k = (0.5, 0.5, −0.5): the conductivity mass is 0.66, and α uses ⟨√m⟩² = 0.69, over 2 bands. Summed over the polar modes, α is 0.72, and with a mean phonon of 62 meV the length √(ħ/2mω) is 9.4 Å. The polaron is bound by 45.1 meV, and its mass is 0.76. With the band's anisotropy, the coupling adds to the polaron's mass, to first order, as α = 0.80 would in a round band. By direction and band, the masses run from about 0.34 to 1.7 or more, so one mass stands for them only roughly. None of these numbers for the electrons counts as a value, since in r²SCAN another valley at Γ, or a flat stretch of the band, lies within 0.05 eV of their edge, and the model leaves that out.", "Holes, at the zone-boundary point k = (0.5, 0, 0): the conductivity mass is 2.3, and α uses ⟨√m⟩² = 2.5. Summed over the polar modes, α is 1.40, and with a mean phonon of 63 meV the length √(ħ/2mω) is 4.9 Å. The polaron is bound by 89.7 meV, and its mass is 3.2. With the band's anisotropy, the coupling adds to the polaron's mass, to first order, as α = 1.71 would in a round band. By direction and band, the masses run from about 0.94 to 5.3 or more, so one mass stands for them only roughly. So heavy a carrier, with so short a length, may really be a small polaron, which this model doesn't describe.", "Each band within 0.12 eV of an edge is calculated out to 0.4 Å⁻¹ from it, and interpolated smoothly between the calculated directions. The conductivity mass is from the carriers' mean squared speed in those bands, by Boltzmann's weights. Their kT is set to two fifths of the phonons' energy, so that a parabolic band's current would be carried at that energy.", "For the coupling and the range of masses, a band is taken as a parabola in each direction, which understates α and the polaron's mass where it flattens further out. Where it doesn't reach the phonons' energy, the parabola is fitted where it comes nearest to that, and is rough. In the coupling, a split-off band counts by its Boltzmann factor at 300 K, or is left out if it's over 0.04 eV away and flat in some direction. A polaron's mass is the conductivity mass times the factor that Feynman's whole solution gives for the ellipsoid that best fits its band.", "With so narrow a calculated gap, ε∞ and a light band's mass can be far off, and the polarons' values with them.", "The remaining notes are on the crystal's structure and ground state.", "In r²SCAN, a gap as narrow as this crystal's is often half the real one, or less."]}, "run_times": {"this_property": ["r²SCAN DFPT Γ-point phonons, permittivity and Born charges with their ground state (12 atoms, 160 k-points, further k-points of its own for the field's response): 63 s on 16 vCPUs (AMD EPYC).", "r²SCAN single point with band energies, 2 runs (12 atoms, 160 k-points, bands at 105 k-points): 6 to 8 s each on 16 vCPUs (AMD EPYC).", "r²SCAN single point with band energies, 2 runs (12 atoms, 160 k-points, bands at 5 k-points): 9 s each on 4 vCPUs (AMD EPYC).", "Together these used 22 vCPU-minutes."]}}